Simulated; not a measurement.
{"formula": "Sc4GaSe2S", "space_group": "P2/m", "property": "plasma frequency and Fermi velocity", "method": {"name": "r²SCAN", "program": "The DFT code and BoltzTraP2 26.3.1", "known_error": "In our tests on 28 metals, its plasma frequencies missed the measured ones by 13% in the median and were mostly too high, most of all in the magnets Fe and FeSn, at 1.7 and 2.6 times the measured."}, "notes": ["BoltzTraP2 interpolated the bands from 950 irreducible k-points. The sums over the Fermi surface are at 300 K, without spin–orbit coupling. The plasma frequency is Drude's, unscreened. All electrons are taken to have one mean free path λ, which isn't calculated. Correlations that make electrons heavier are left out."], "structure": {"cell": {"a": 6.659, "b": 3.785, "c": 6.704, "beta": 109}, "sites": [["Sc", "2m", 0.2527, 0, 0.7684], ["Sc", "2n", 0.2459, 0.5, 0.2392], ["Ga", "1a", 0, 0, 0], ["Se", "1f", 0, 0.5, 0.5], ["Se", "1g", 0.5, 0, 0.5], ["S", "1e", 0.5, 0.5, 0]], "relaxed_in": "r²SCAN", "starting_structure": "a calculated one from the Alexandria database"}, "values": {"plasma_frequency_eV": 3.6, "rms_fermi_velocity_1e5_m_per_s": 5.05, "resistivity_times_mean_free_path_1e-16_ohm_m2": 20.3, "lowest_plasma_frequency_eV": 3.24, "highest_plasma_frequency_eV": 3.78, "resistivity_times_mean_free_path_along_best_axis_1e-16_ohm_m2": 17.9, "resistivity_times_mean_free_path_along_worst_axis_1e-16_ohm_m2": 23.2}, "ground_state": {"method": "r²SCAN", "program": "dft", "energy_above_hull_meV_per_atom": 50, "magnetic_order": "none"}, "notes_on_the_results": {"notes": ["The plasma frequency is 3.78 eV at 8° from [10−1], 3.75 along b and 3.24 at 8° from [101], with a root mean square of 3.60. On their own k-mesh, these sums have 0.39 states per eV and atom at the Fermi level.", "The resistivity times λ is 17.9 × 10⁻¹⁶ Ω m² along b, 20.6 at 14° from [10−1] and 23.2 at 14° from [101], with a harmonic mean of 20.3."]}, "run_times": {"this_property": ["r²SCAN single point with band energies, 5 runs (8 atoms, 294 k-points): from 8 s (bands at 134 k-points) to 16 s (bands at 950 k-points) on 16 vCPUs (AMD EPYC), summing to 58 s.", "BoltzTraP2, band interpolation and Boltzmann transport, 3 runs (8 atoms, 5 bands): from 3 s (134 irreducible k-points) to 6 s (950 irreducible k-points) on 4 vCPUs (AMD EPYC), summing to 13 s.", "Together these used 16 vCPU-minutes."]}}